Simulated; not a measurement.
{"formula": "MnFeSiO4", "space_group": "Pnma", "property": "effective masses", "method": {"name": "r²SCAN+U without spin–orbit coupling or phonons, as the bare bands' conductivity masses, averaged over each edge's carriers at 300 K", "program": "The DFT code and BoltzTraP2 26.3.1"}, "notes": ["A carrier's mass is the harmonic mean over directions.", "The distance to the next band is the least at one k-point, among the states within 0.1 eV of the edge.", "The moments are held in their order, which a real crystal may have lost at 300 K. Another order, even of nearly the same energy, can halve or double a heavy mass.", "Values are capped at 50 mₑ. A heavier mass is only rough, and the interpolation's noise can make it far too light.", "These masses can depend strongly on the U, and with the same U two codes differed by a quarter in one of our tests. Real carriers in such a crystal may hop as small polarons, which are left out.", "The remaining notes are on the crystal's structure and ground state.", "In our tests on oxides, the gap in r²SCAN with a U missed measured ones by 0.5 eV on average, and was about as often too wide as too narrow.", "r²SCAN+U can choose the wrong magnetic order, or give one to a crystal that really has none."], "caution": "Some of these results are doubtful; see the notes after them.", "structure": {"cell": {"a": 10.641, "b": 6.154, "c": 4.861}, "sites": [["Mn", "4c", 0.2202, 0.25, 0.4914], ["Fe", "4a", 0, 0, 0], ["Si", "4c", 0.4062, 0.25, 0.9271], ["O", "4c", 0.0478, 0.25, 0.7141], ["O", "4c", 0.4111, 0.25, 0.2622], ["O", "8d", 0.1617, 0.5383, 0.2879]], "relaxed_in": "r²SCAN+U (U = 1.7 eV on Mn and 2.5 eV on Fe)", "starting_structure": "a calculated one from the Open Quantum Materials Database"}, "values": {"electron_mass_mₑ": 1.8, "electron_masses_by_direction_mₑ": {"along b": 1.1, "along c": 1.9, "along a": 3.7}, "electron_density_of_states_mass_mₑ": 1.3, "effective_density_of_conduction_states_at_300_K_per_cm3": 3.6e+19, "conduction_bottom_at": "Γ", "distance_to_the_next_conduction_band_of_its_spin_eV": 0.17, "hole_mass_mₑ": 15, "hole_masses_by_direction_mₑ": {"along b": 5.7, "along c": "over 50", "along a": "over 50"}, "hole_density_of_states_mass_mₑ": 14, "effective_density_of_valence_states_at_300_K_per_cm3": 1.3e+21, "valence_top_at": "Γ", "distance_to_the_next_valence_band_of_its_spin_eV": 0.0}, "ground_state": {"method": "r²SCAN+U", "program": "dft", "energy_above_hull_meV_per_atom": 0, "magnetic_order": "antiferromagnetic"}, "notes_on_the_results": {"notes": ["Holes, whose edge lies at Γ: 5.70 mₑ along b, 58 along c and 130 along a, with a harmonic mean of 15.0. Their density-of-states mass, with all bands and valleys, is 13.9 mₑ. At the edge's own wavevector, the next band of its spin lies 0.29 eV lower. Among the states within 0.1 eV of the edge, that vertical distance falls to zero."], "on_the_method": {"known_error": "We have no test on magnets or on bands as narrow as its holes', whose masses depend strongly on the functional and the U, and whose real carriers often hop as small polarons."}}, "run_times": {"this_property": ["r²SCAN+U single point with band energies, 6 runs (28 atoms, 120 k-points, spin-polarised): from 29 s (bands at 1 k-point) to 1.7 min (bands at 269 k-points) on 16 vCPUs, summing to 7.0 min.", "BoltzTraP2, band interpolation and Boltzmann transport (28 atoms, 12 bands, 436 irreducible k-points): 6 s on 4 vCPUs (AMD EPYC).", "Together these used 1.9 vCPU-hours."]}}